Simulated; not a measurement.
{"material": "amorphous SiO₂/largely crystalline HfO₂ with an oxide layer of 75% Mg and 25% Ge", "family": "dipole layers between amorphous silica and largely crystalline hafnia", "design": {"dopant": "Ge", "codopant": "Mg", "share": 75}, "added_cations_1e14_per_cm2": {"Ge": 1.81, "Mg": 5.44}, "method": "Learned potentials made this structure. NEP89 quenched the two films, and PET-MAD relaxed them, and then, with every mass set to 25 u, melted the middle of the stack at 5000 K, held it at 3200 K for 4.5 ps, cooled it to 1400 K in 9 ps and then to 100 K, and relaxed it. r²SCAN at 500 eV (PAW, Γ point, dipole correction) then relaxed it for up to 12 steps, towards 0.12 eV/Å. Atoms tagged 0 stayed where the potentials put them, and those tagged 2 moved as one body. The undoped stacks' and crystalline oxides' values were calculated beforehand in the DFT code, with the same PAW files. A threshold shift is the vacuum step of a blank, which is the same stack with a layer of HfO₂, less this stack's.", "check_against_measurements": "This method missed its check: for six elements, differences between mean shifts were 0.32 V off, where 0.25 was allowed and predicting no change gives 0.44. That supports a large change's direction, and not its size. The other quantities are unchecked. No measured shift was compared for Ge.", "limits": "There is no silicon channel, gate metal or fixed charge, and the layer was put at the interface by hand. The potentials have no explicit long-range electrostatics. PET-MAD's energies favour large dipoles more than r²SCAN's do, so it probably exaggerates differences between layers. The slab's free faces can set its gap. The melt's height is fixed by an assumed volume for each oxide, which the added thickness mostly repeats.", "note": "This is one small glass. Its step scatters from glass to glass by 0.6 to 1.2 V, depending on the layer, so only the mean of many is a prediction. A state's shares are as the DFT code divides it among the atoms, and another division would give other shares.", "zero_of_the_shifts": "The blank only adds HfO₂ to HfO₂, which should shift nothing, yet its vacuum step lies 0.26 ± 0.05 V from that of the stack with no layer, for an unknown cause. So the zero of these shifts is unsure by about that much, and those from the blank were mostly more negative than the measured ones.", "threshold_shift_of_all_cells_V": {"mean": -0.305, "standard_error": 0.086, "cells": 127, "mean_from_the_stack_with_no_layer": -0.042}, "r2SCAN": {"vacuum_step_hafnia_less_silica_eV": -1.519, "slab_gap_eV": 3.617, "highest_filled_state_shares": {"Si": 0.01, "O": 0.97, "Hf": 0.02, "Mg": 0.0, "Ge": 0.0}, "lowest_empty_state_shares": {"Si": 0.02, "O": 0.49, "Hf": 0.25, "Mg": 0.03, "Ge": 0.21}, "threshold_shift_V": -0.456, "largest_force_left_eV_per_angstrom": 0.099, "dopants": {"Ge": {"effective_coordination_number": 4.73, "oxygen_bond_angstrom": 1.838, "share_of_its_oxygens_on_Si": 0.4, "share_of_its_oxygens_on_Hf": 0.5}, "Mg": {"effective_coordination_number": 4.13, "oxygen_bond_angstrom": 2.05, "share_of_its_oxygens_on_Si": 0.64, "share_of_its_oxygens_on_Hf": 0.5}}, "Si_O_Si_bridges": 38, "oxygens_on_one_Si": 20, "O_O_bonds": 0}, "structure_from_the_learned_potentials": {"cell_angstrom": [10.5, 10.5, 28.0], "elements": "Si Si O O O Si O Si Si O O Si O O Si O O O O O O Si O O Si Si Si Si O O O Si O O O O Si O Si O O O O O Si O O O Si O O Si O Si O O Si O O O Si O Si O O O O O Si O Si O O O O Hf O Hf O Hf O O Hf O Hf Hf O O Hf O O O Hf O Hf O Hf O O O Hf O Hf O Hf Hf O Hf O O O O O O O O O O O O Hf O O O O Hf Hf O O Hf O O O Hf Hf Hf O Hf O O Hf O O O Mg O Ge Mg O O Mg O O Mg Mg O Mg O O O Ge O", "tags": "011011000100011110110110101111011001110111111100100100111010000011000100212111112222122221121212211111221112212111212121221212121222212221112211111111111111111111", "positions_angstrom": [[5.265, 9.789, 6.075], [7.374, 5.917, 9.13], [9.758, 7.68, 12.182], [4.364, 3.748, 6.48], [8.474, 5.189, 10.217], [9.657, 2.68, 12.539], [2.082, 4.79, 7.13], [4.171, 7.804, 8.088], [0.012, 1.104, 6.802], [3.487, 8.587, 12.016], [4.382, 6.175, 7.808], [0.307, 8.926, 5.81], [2.952, 1.602, 7.285], [9.028, 2.375, 15.562], [8.863, 10.316, 12.785], [6.493, 5.076, 14.131], [6.121, 7.226, 12.634], [5.263, 8.869, 7.452], [9.954, 3.145, 11.007], [8.3, 2.7, 8.991], [6.665, 4.502, 8.601], [2.66, 7.726, 10.875], [1.791, 2.926, 9.01], [0.81, 10.486, 5.914], [2.854, 9.476, 13.226], [8.231, 9.89, 6.047], [10.216, 8.611, 10.922], [4.165, 8.932, 15.943], [8.527, 1.447, 12.707], [3.961, 9.527, 14.427], [0.596, 0.721, 8.3], [5.445, 5.855, 13.153], [1.134, 2.422, 16.105], [3.448, 6.298, 5.439], [4.139, 8.991, 5.149], [5.502, 7.887, 15.748], [3.725, 0.854, 11.154], [5.765, 2.686, 13.071], [2.056, 1.378, 8.618], [1.281, 8.494, 10.504], [9.332, 8.274, 9.63], [3.816, 2.067, 15.549], [6.475, 7.053, 9.764], [5.074, 4.903, 11.851], [9.293, 3.849, 9.689], [5.103, 0.021, 11.315], [1.498, 8.148, 5.019], [10.365, 4.466, 8.607], [10.155, 2.95, 16.584], [6.758, 9.815, 5.389], [2.825, 8.132, 7.23], [6.671, 3.01, 9.114], [8.307, 6.558, 7.9], [2.994, 7.885, 5.622], [3.827, 7.97, 9.687], [2.808, 0.568, 9.827], [5.248, 3.316, 11.684], [8.932, 0.849, 6.439], [9.84, 10.092, 11.503], [9.318, 9.075, 5.121], [3.603, 5.219, 6.7], [0.397, 2.699, 6.692], [4.455, 2.186, 7.086], [5.073, 0.924, 6.25], [6.476, 2.923, 10.704], [0.413, 2.16, 13.359], [5.297, 2.321, 8.486], [10.45, 8.149, 7.229], [1.056, 3.74, 7.8], [2.414, 6.286, 11.465], [9.045, 8.014, 8.058], [8.076, 9.159, 7.48], [2.052, 5.684, 22.921], [8.655, 7.109, 14.455], [9.048, 5.684, 22.918], [2.333, 5.495, 13.404], [7.198, 5.854, 17.11], [1.081, 8.305, 17.469], [0.176, 10.114, 17.156], [7.143, 4.04, 18.374], [9.041, 2.874, 22.977], [2.047, 0.433, 22.927], [0.299, 1.725, 22.555], [0.303, 0.472, 20.971], [0.238, 5.415, 18.791], [9.054, 9.563, 21.458], [9.053, 0.435, 22.929], [0.298, 3.198, 21.169], [3.8, 6.973, 22.553], [2.123, 1.677, 18.405], [5.525, 9.979, 19.355], [5.549, 8.123, 22.98], [7.362, 0.138, 18.874], [5.545, 0.433, 22.914], [3.717, 0.412, 18.801], [7.308, 0.466, 20.971], [2.051, 4.311, 21.45], [8.953, 4.484, 19.308], [2.133, 4.367, 18.915], [2.401, 4.271, 15.195], [3.674, 5.913, 18.915], [1.444, 8.86, 13.618], [9.045, 4.309, 21.451], [7.286, 5.72, 20.971], [0.394, 0.682, 18.821], [5.822, 1.424, 16.538], [10.128, 4.579, 16.875], [5.543, 4.313, 21.454], [2.052, 2.876, 22.978], [4.248, 5.18, 17.042], [2.05, 8.126, 22.979], [4.492, 10.21, 16.919], [2.014, 9.716, 19.179], [7.01, 2.019, 18.49], [7.304, 8.444, 21.168], [4.476, 2.139, 18.02], [5.545, 5.681, 22.932], [9.161, 9.974, 19.367], [3.788, 0.464, 20.966], [7.382, 10.456, 16.891], [5.551, 9.555, 21.45], [5.542, 2.874, 22.978], [9.977, 7.052, 18.078], [3.801, 8.44, 21.16], [5.516, 4.539, 19.327], [3.795, 1.724, 22.547], [2.223, 2.501, 14.185], [3.797, 3.188, 21.152], [6.59, 3.353, 16.391], [7.299, 6.973, 22.555], [0.303, 8.444, 21.158], [0.304, 5.721, 20.966], [7.292, 3.194, 21.159], [2.957, 3.186, 17.027], [0.303, 6.977, 22.549], [2.052, 9.562, 21.452], [3.804, 5.717, 20.969], [7.253, 3.206, 14.466], [4.084, 6.237, 13.93], [7.377, 9.654, 12.76], [7.295, 1.727, 22.549], [9.055, 8.123, 22.981], [2.504, 3.705, 12.715], [0.189, 7.746, 15.796], [9.111, 5.859, 12.869], [2.857, 0.551, 12.622], [5.566, 6.476, 16.911], [9.138, 6.451, 16.323], [9.878, 2.182, 18.005], [2.849, 8.245, 16.501], [9.14, 0.279, 15.928], [9.507, 9.77, 14.198], [8.823, 3.926, 13.222], [7.048, 8.146, 14.047], [5.638, 8.321, 11.03], [1.918, 6.865, 18.74], [6.206, 0.741, 12.844], [6.613, 1.233, 14.746], [4.986, 7.291, 18.353], [0.479, 6.173, 13.72], [10.391, 7.918, 14.054], [4.003, 2.444, 11.135]]}, "structure_after_r2SCAN": {"cell_angstrom": [10.5, 10.5, 28.0], "elements": "Si Si O O O Si O Si Si O O Si O O Si O O O O O O Si O O Si Si Si Si O O O Si O O O O Si O Si O O O O O Si O O O Si O O Si O Si O O Si O O O Si O Si O O O O O Si O Si O O O O Hf O Hf O Hf O O Hf O Hf Hf O O Hf O O O Hf O Hf O Hf O O O Hf O Hf O Hf Hf O Hf O O O O O O O O O O O O Hf O O O O Hf Hf O O Hf O O O Hf Hf Hf O Hf O O Hf O O O Mg O Ge Mg O O Mg O O Mg Mg O Mg O O O Ge O", "tags": "011011000100011110110110101111011001110111111100100100111010000011000100212111112222122221121212211111221112212111212121221212121222212221112211111111111111111111", "positions_angstrom": [[5.265, 9.789, 6.075], [7.375, 5.915, 9.122], [9.76, 7.687, 12.1], [4.364, 3.748, 6.48], [8.472, 5.177, 10.215], [9.626, 2.631, 12.465], [2.082, 4.79, 7.13], [4.171, 7.804, 8.088], [0.012, 1.104, 6.802], [3.475, 8.527, 11.971], [4.382, 6.175, 7.808], [0.307, 8.926, 5.81], [2.952, 1.602, 7.285], [8.974, 2.319, 15.445], [8.842, 10.283, 12.667], [6.477, 5.043, 14.017], [6.067, 7.204, 12.567], [5.263, 8.869, 7.452], [9.95, 3.098, 10.945], [8.297, 2.698, 8.946], [6.665, 4.502, 8.601], [2.656, 7.691, 10.82], [1.791, 2.923, 9.011], [0.81, 10.486, 5.914], [2.828, 9.428, 13.152], [8.231, 9.89, 6.047], [10.245, 8.623, 10.863], [4.127, 8.826, 15.825], [8.474, 1.41, 12.596], [3.946, 9.458, 14.332], [0.596, 0.721, 8.3], [5.408, 5.823, 13.064], [1.085, 2.363, 15.992], [3.448, 6.298, 5.439], [4.139, 8.991, 5.149], [5.464, 7.794, 15.632], [3.718, 0.816, 11.094], [5.7, 2.661, 13.01], [2.056, 1.378, 8.618], [1.301, 8.497, 10.443], [9.328, 8.274, 9.61], [3.758, 1.988, 15.425], [6.482, 7.055, 9.752], [5.042, 4.879, 11.755], [9.286, 3.837, 9.661], [5.095, -0.015, 11.228], [1.498, 8.148, 5.019], [10.365, 4.466, 8.607], [10.107, 2.894, 16.453], [6.758, 9.815, 5.389], [2.825, 8.132, 7.23], [6.675, 3.003, 9.091], [8.307, 6.558, 7.9], [2.994, 7.885, 5.622], [3.835, 7.966, 9.668], [2.804, 0.525, 9.78], [5.218, 3.292, 11.615], [8.932, 0.849, 6.439], [9.864, 10.109, 11.416], [9.318, 9.075, 5.121], [3.603, 5.219, 6.7], [0.397, 2.699, 6.692], [4.455, 2.186, 7.086], [5.073, 0.924, 6.25], [6.482, 2.893, 10.681], [0.362, 2.057, 13.275], [5.297, 2.321, 8.486], [10.45, 8.149, 7.229], [1.056, 3.74, 7.8], [2.382, 6.248, 11.376], [9.045, 8.014, 8.058], [8.076, 9.159, 7.48], [1.977, 5.607, 22.746], [8.612, 7.068, 14.319], [8.973, 5.606, 22.743], [2.289, 5.428, 13.307], [7.153, 5.743, 16.977], [1.02, 8.243, 17.331], [0.103, 10.057, 16.992], [7.085, 3.93, 18.229], [8.966, 2.797, 22.802], [1.972, 0.356, 22.752], [0.224, 1.648, 22.38], [0.228, 0.394, 20.797], [0.17, 5.353, 18.624], [8.979, 9.486, 21.283], [8.978, 0.358, 22.754], [0.223, 3.121, 20.994], [3.725, 6.896, 22.378], [2.062, 1.593, 18.277], [5.445, 9.882, 19.198], [5.474, 8.046, 22.806], [7.282, 0.01, 18.696], [5.47, 0.356, 22.739], [3.648, 0.327, 18.642], [7.233, 0.389, 20.796], [1.976, 4.234, 21.275], [8.89, 4.407, 19.149], [2.08, 4.286, 18.742], [2.332, 4.211, 15.078], [3.617, 5.845, 18.751], [1.402, 8.852, 13.54], [8.97, 4.232, 21.277], [7.211, 5.643, 20.796], [0.32, 0.614, 18.655], [5.751, 1.333, 16.374], [10.071, 4.521, 16.722], [5.468, 4.236, 21.279], [1.977, 2.798, 22.803], [4.195, 5.087, 16.88], [1.975, 8.049, 22.804], [4.441, 10.116, 16.784], [1.931, 9.627, 19.005], [6.95, 1.899, 18.325], [7.229, 8.367, 20.994], [4.417, 2.041, 17.881], [5.47, 5.604, 22.757], [9.092, 9.895, 19.198], [3.713, 0.387, 20.791], [7.305, 10.335, 16.722], [5.476, 9.478, 21.275], [5.467, 2.796, 22.803], [9.91, 6.991, 17.938], [3.726, 8.363, 20.986], [5.445, 4.436, 19.159], [3.72, 1.647, 22.372], [2.176, 2.446, 14.074], [3.722, 3.111, 20.978], [6.514, 3.273, 16.258], [7.224, 6.896, 22.38], [0.228, 8.367, 20.984], [0.229, 5.644, 20.791], [7.217, 3.116, 20.984], [2.901, 3.113, 16.922], [0.228, 6.9, 22.374], [1.976, 9.484, 21.277], [3.729, 5.64, 20.794], [7.214, 3.169, 14.361], [4.041, 6.161, 13.847], [7.361, 9.61, 12.595], [7.22, 1.65, 22.374], [8.98, 8.046, 22.806], [2.426, 3.647, 12.596], [0.152, 7.673, 15.667], [9.069, 5.825, 12.723], [2.848, 0.499, 12.538], [5.524, 6.357, 16.755], [9.084, 6.378, 16.171], [9.823, 2.142, 17.882], [2.799, 8.149, 16.369], [9.06, 0.228, 15.781], [9.449, 9.728, 14.084], [8.81, 3.885, 13.143], [7.028, 8.13, 13.945], [5.639, 8.341, 10.996], [1.854, 6.78, 18.581], [6.236, 0.736, 12.696], [6.601, 1.17, 14.61], [4.956, 7.186, 18.202], [0.436, 6.121, 13.589], [10.356, 7.86, 13.93], [3.991, 2.404, 11.062]]}, "run_times": ["melt and quench of 2 cells with the learned potential PET-MAD, 64 runs (162 atoms): 1,965 to 5,062 s each on 4 vCPUs (AMD EPYC, Intel Xeon).", "r²SCAN relaxation, 128 runs (162 atoms): 95 to 1,274 s each on 16 vCPUs (AMD EPYC, Intel Xeon).", "HSE06 single point, 3 runs (162 atoms): 422 to 584 s each on 16 vCPUs (AMD EPYC)."]}